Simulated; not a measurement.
{"formula": "AuCd", "space_group": "Pm-3m", "property": "relaxed structure and formation energy", "method": {"name": "r²SCAN", "program": "dft", "known_error": "On alloys and other crystals with few anions or none in our tests, it missed measured formation enthalpies by 0.05 eV per atom and volumes by 1.5% on average. Its competing phases and elements may have used any of our builds. Put on one zero, their energies agreed within 0.13 meV per atom in nine of ten, but about one magnetic run in fifty ended in another state."}, "notes": ["A learned potential took the relaxation's first steps, and DFT finished it. No distortion of lower symmetry was looked for, except any that an order of spins or orbitals brings, so the crystal may be unstable against one.", "The values with spin–orbit coupling rest on a further run, with no atom moved. All the others leave it out.", "The hull is built from a list of measured and predicted phases of these elements, in the same method. Most of those were relaxed by a learned potential and then loosely by DFT, which in a few left the potential's cell as it was.", "In our tests the cohesive energies of 22 transition metals missed by 0.4 eV per atom on average, and a compound carries its elements' errors in proportion.", "The states at the Fermi level are averaged over about 0.1 eV.", "The formation energy is relative to fcc Au and hcp Cd."], "structure": {"cell": {"a": 3.352}, "sites": [["Au", "1a", 0, 0, 0], ["Cd", "1b", 0.5, 0.5, 0.5]], "relaxed_in": "r²SCAN", "before_relaxation": {"source": "a calculated one from the Materials Project", "space_group": "Pm-3m", "cell": {"a": 3.361}, "sites": [["Au", "1a", 0, 0, 0], ["Cd", "1b", 0.5, 0.5, 0.5]]}}, "values": {"formation_energy_eV_per_atom": -0.209, "energy_above_hull_meV_per_atom": 5, "cohesive_energy_eV_per_atom": 2.46, "band_gap_eV": 0.0, "states_at_fermi_level_per_eV_per_atom": 0.24, "unenhanced_sommerfeld_coefficient_mJ_per_K2_per_mol_of_atoms": 0.57, "density_g_per_cm3": 13.64, "volume_Å3_per_atom": 18.83, "magnetic_order": "none", "formation_energy_with_spin_orbit_eV_per_atom": -0.201, "band_gap_with_spin_orbit_eV": 0.0, "states_at_fermi_level_with_spin_orbit_per_eV_per_atom": 0.25, "dimensions_of_bonding": 3, "is_polar": false, "nearest_neighbours_Å": {"Au–Cd": 2.9}, "neighbours": {"Au": "8 Cd at 2.90 Å and 6 Au at 3.35 Å", "Cd": "8 Au at 2.90 Å and 6 Cd at 3.35 Å"}, "lowest_mixture_of_other_formulas": [{"formula": "Au6Cd5", "space_group": "P6_3/mcm", "share_of_atoms": 0.688, "formation_energy_eV_per_atom": -0.209, "structure_is_by_analogy": true}, {"formula": "Au2Cd3", "space_group": "P-3m1", "share_of_atoms": 0.312, "formation_energy_eV_per_atom": -0.216, "structure_is_from": "Alexandria"}], "energy_above_that_mixture_meV_per_atom": 2}, "measured": ["Measured on AuCd (trigonal, P31m): density 14.02 g/cm³ (298 K, X-ray density, X-ray diffraction).", "Measured: formation enthalpy -37.8 kJ/mol, or -0.196 eV/atom.", "Measured: formation enthalpy -37.8 kJ/mol.", "Measured: volume 18.30 Å³/atom (diffraction)."], "notes_on_the_results": {"notes": ["The crystal lies 5 meV per atom above another structure of this formula, a measured one (COD 1510073) in space group P31m. That structure has a formation energy of −0.214 eV per atom and 18.8 Å³ per atom, and is listed with 18 atoms in its primitive cell. On its own mesh of k-points, that structure's gap is zero in r²SCAN.", "The relaxed crystal is itself among the listed phases, one from the Materials Project, and the Materials Project or the COD lists a sample in its space group.", "No lower state came from starting with parallel spins."]}, "run_times": {"relaxation_and_ground_state": ["r²SCAN single point, 4 runs (2 atoms): from 2 s (256 k-points, spin-polarised) to 7 s (1,458 k-points, spin-polarised, light settings) on 4 vCPUs, summing to 16 s.", "r²SCAN relaxation, 2 runs (2 atoms, 4 steps): 3 s (2,916 k-points) and 6 s (5,488 k-points) on 4 vCPUs.", "r²SCAN single point with band energies (2 atoms, 1,372 k-points, bands at 204 k-points): 6 s on 4 vCPUs (Intel Xeon 6975P-C).", "r²SCAN single point with density of states (2 atoms, 3,456 k-points): 12 s on 4 vCPUs (Intel Xeon Platinum 8175M).", "r²SCAN+SOC single point with density of states (2 atoms, 3,456 k-points): 22 s on 4 vCPUs (Intel Xeon Platinum 8259CL).", "Together these used 4.3 vCPU-minutes."]}}